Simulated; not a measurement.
{"formula": "NiTi(PO4)2", "space_group": "R3", "property": "piezoelectric response", "method": {"name": "r²SCAN+U (U = 2.4 eV on Ni and 1.4 eV on Ti), from the Berry phases and stresses of strained cells, the Born charges and the vibrations at Γ, at 0 K, with those charges from Berry phases, and with the electronic permittivity in HSE06, in its magnetic order", "program": "dft", "known_error": "In our tests of r²SCAN on three crystals like wurtzite, d₃₃ was 2 to 20% from the measured one, and a soft crystal's coefficients, or those whose electrons' and atoms' parts largely cancel, can be much further off; none of those tests was on a magnet."}, "notes": ["Perturbation theory here doesn't take r²SCAN with spin, so the electronic permittivity, on which k² and g rest in part, is HSE06's. In our tests HSE06's electronic permittivity was 5% below the measured one in MnO, and 7 to 25% below PBEsol+U's in four oxides.", "The coefficients are the independent ones of one domain, in Voigt's notation, with x along a and y in the plane of a and b. e is for a held strain, and d for a free crystal. Both change sign in the inverted crystal.", "The remaining notes are on the crystal's structure and ground state.", "In our tests on oxides of divalent Mn or Ni, the gap in r²SCAN with a U was mostly too narrow, by up to 1.8 eV.", "r²SCAN+U can choose the wrong magnetic order, or give one to a crystal that really has none."], "caution": "Some of these results are doubtful; see the notes after them.", "values": {"largest_longitudinal_e_C_per_m2": 0.19, "largest_longitudinal_d_pC_per_N": 1.2, "largest_shear_d_pC_per_N": 2.2, "size_of_hydrostatic_d_pC_per_N": 0.8, "largest_longitudinal_g_mV_m_per_N": 13.1, "largest_thickness_coupling_k2_percent": 0.2, "largest_shear_thickness_coupling_k2_percent": 0.3, "largest_clamped_film_e31f_C_per_m2": 0.11, "largest_harvesting_figure_GPa": 0.14, "e_C_per_m2": {"e11": 0.07, "e14": -0.01, "e15": -0.11, "e22": 0.02, "e31": -0.05, "e33": -0.19}, "d_pC_per_N": {"d11": 0.5, "d14": -0.1, "d15": -2.0, "d22": 0.2, "d31": 0.1, "d33": -1.0}, "elastic_constants_GPa": {"C11": 250, "C12": 114, "C13": 91.0, "C33": 209, "C44": 57.6, "C14": -2.3, "C15": -1.2}}, "structure": {"cell": {"a": 8.543, "c": 20.365}, "sites": [["Ni", "3a", 0, 0, 0], ["Ni", "3a", 0, 0, 0.1381], ["Ni", "3a", 0, 0, 0.4992], ["Ti", "3a", 0, 0, 0.3527], ["Ti", "3a", 0, 0, 0.6427], ["Ti", "3a", 0, 0, 0.8556], ["P", "9b", 0.0379, 0.6681, 0.4149], ["P", "9b", 0.0387, 0.3714, 0.9121], ["O", "9b", 0.0062, 0.1923, 0.3073], ["O", "9b", 0.0044, 0.8109, 0.8096], ["O", "9b", 0.0196, 0.1822, 0.9234], ["O", "9b", 0.0177, 0.8373, 0.4236], ["O", "9b", 0.1303, 0.4626, 0.8504], ["O", "9b", 0.1592, 0.6924, 0.3556], ["O", "9b", 0.1659, 0.6895, 0.7357], ["O", "9b", 0.1641, 0.4907, 0.2425]], "relaxed_in": "r²SCAN+U (U = 2.4 eV on Ni and 1.4 eV on Ti)", "starting_structure": "a calculated one from the Materials Project"}, "ground_state": {"method": "r²SCAN+U", "program": "dft", "energy_above_hull_meV_per_atom": 23, "magnetic_order": "antiferromagnetic"}, "notes_on_the_results": {"notes": ["The longitudinal e is largest in size along (x, y, z) = (−0.56, 0.00, 0.83), at −0.19 C/m². Of that, −0.08 comes from the electrons with the atoms held, and −0.11 from the atoms' shifts, to which the vibration at 344 cm⁻¹ (52% O, 31% Ti and 14% Ni, by kinetic energy) gives −0.10.", "A plate's most nearly longitudinal thickness vibration has a coupling k² of up to 0.2%, with the plate's normal along (x, y, z) = (0.23, 0.32, 0.92). Along it, the static permittivity with the cell held is 9.9, and the stiffness against stretching is 210 GPa. A shear thickness vibration's k² is up to 0.3%, with the normal along (x, y, z) = (−0.59, 0.79, 0.17). Its motion is along (x, y, z) = (−0.06, −0.20, 0.98), with an e of 0.12 C/m² in size and a stiffness at zero field of 58.9 GPa. The static permittivity along that normal is 10.5.", "In a film that its substrate holds in the plane, the transverse coefficient e₃₁,f, which is the charge on its faces for a stretch in the plane, is up to 0.11 C/m² in size, with the film's normal along (x, y, z) = (0.51, 0.77, 0.38). With that normal, e₃₁,f is +0.11 C/m² for a stretch along (x, y, z) = (0.76, −0.61, 0.21), against +0.07 for one across that. Of the +0.11, +0.04 comes from the electrons with the atoms held, and +0.07 from the atoms' shifts, to which the vibration at 1086 cm⁻¹ (63% O and 37% P, by kinetic energy) gives +0.19. The harvesting figure e₃₁,f²/ε is up to 0.14 GPa, with the normal along (x, y, z) = (0.50, 0.77, 0.40), where the film's relative permittivity is 10.5.", "In size, the largest longitudinal d is 1.2 pC/N, along (x, y, z) = (0.44, 0.61, 0.66). The largest voltage coefficient g of a plate with electrodes on its faces, which is d over the free crystal's permittivity, both along its normal, is 13.1 mV m/N, along (x, y, z) = (0.42, 0.58, 0.69). The largest shear coefficient of any cut is 2.2 pC/N in size, with the field along (x, y, z) = (0.11, 0.99, 0.00), and the shear in a plane that contains the field. The hydrostatic coefficient, which is the polarisation that an equal pressure on all sides gives, is 0.8 pC/N in size. For a field along the polar axis, in whichever sense gives the larger result, the least of the three principal strain coefficients is −0.1 pC/N. That is no further from zero than its error of 0.8 pC/N, so its sign isn't settled.", "For comparison, the crystal was relaxed again and calculated wholly in PBEsol, with a U of 6.2 eV on Ni. Its volume there is 0.1% larger. Its gap on the k-mesh is then 2.56 eV. That gives a largest longitudinal e of 0.23 C/m² and d of 1.4 pC/N. That relaxation, and any run in PBEsol with phonons or Berry phases, count in this record's times, but not in its values."]}, "run_times": {"this_property": ["r²SCAN+U finite-difference Γ-point phonons with their ground state (72 atoms, 25 k-points, spin-polarised): 4.0 h on 16 vCPUs (Intel Xeon).", "r²SCAN+U single point with Berry-phase polarisation, 78 runs (72 atoms, spin-polarised): from 82 s (3×3×3 k-mesh) to 13 min (4×4×4 k-mesh) on 16 vCPUs, summing to 7.0 h.", "HSE06 single point (72 atoms, 2×2×2 k-mesh, spin-polarised): 3.8 min on 16 vCPUs (Intel Xeon).", "HSE06 DFPT permittivity and Born charges with their ground state (72 atoms, 2×2×2 k-mesh, further k-points of its own for the field's response, spin-polarised): 16 min on 32 vCPUs (Intel Xeon).", "PBEsol+U single point, 2 runs (72 atoms, spin-polarised): 12 s (16 k-points) and 44 s (49 k-points) on 16 vCPUs.", "PBEsol+U relaxation (72 atoms, 16 k-points, spin-polarised, 8 steps): 35 s on 16 vCPUs (Intel Xeon).", "PBEsol+U single point with band energies, 2 runs (72 atoms, 49 k-points, spin-polarised): 50 s (bands at 7 k-points) and 62 s (bands at 24 k-points) on 16 vCPUs.", "PBEsol+U DFPT Γ-point phonons, permittivity and Born charges with their ground state (72 atoms, 25 k-points, further k-points of its own for the field's response, spin-polarised): 26 min on 16 vCPUs (Intel Xeon).", "PBEsol+U single point with Berry-phase polarisation, 5 runs (72 atoms, 3×3×3 k-mesh, spin-polarised): 31 to 88 s each on 16 vCPUs (Intel Xeon), summing to 5.1 min.", "Together these used 196 vCPU-hours."]}}